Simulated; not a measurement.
{"formula": "Bi3ScO6", "space_group": "R-3", "property": "lattice thermal conductivity", "of": {"temperature_K": 300}, "method": {"name": "the phonons' Boltzmann equation with three-phonon, four-phonon and isotope scattering, and wave-like tunnelling between branches, on forces from r²SCAN", "program": "The DFT code, phono3py 4.13 and FourPhonon 1.3, with our own scripts for the force constants", "known_error": "In our tests near 300 K, some in PBEsol, crystals that were too anharmonic for this method or had imaginary modes came out at 0.3 to 4 times the measured value."}, "notes": ["The crystal is taken as perfectly ordered, and any mixing of its elements on one kind of site, as in a solid solution, would usually lower the conductivity, and greatly if their masses differ widely.", "An element's sites are numbered in the order in which the structure lists them.", "Wavevectors q are in the reciprocal axes of the conventional cell.", "The vibrations are calculated without spin–orbit coupling, which can shift them with such heavy atoms.", "The remaining notes are on the crystal's structure and ground state.", "With spin–orbit coupling a gap in r²SCAN is usually too narrow, so it needn't be nearer the real one than the gap without."], "caution": "Some of these results are doubtful; see the notes after them.", "structure": {"cell": {"a": 10.219, "c": 10.647}, "sites": [["Bi", "18f", 0.0488, 0.2577, 0.2023], ["Sc", "3a", 0, 0, 0], ["Sc", "3b", 0, 0, 0.5], ["O", "18f", 0.0213, 0.1723, 0.8767], ["O", "18f", 0.0533, 0.1965, 0.3928]], "relaxed_in": "r²SCAN", "starting_structure": "a calculated one from the Alexandria database"}, "values": {"conductivity_W_per_m_K": null}, "ground_state": {"method": "r²SCAN", "program": "dft", "energy_above_hull_meV_per_atom": 59, "magnetic_order": "none"}, "notes_on_the_results": {"notes": ["The conductivity isn't settled, since at 300 K the calculated widths of its phonons are on average 13.5% of their frequencies, and we trust this perturbation theory only up to 8%. The fitted force constants give no imaginary phonon.", "The solution itself came to 1.16 W/(m K), as a mean over directions. That and the figures below may be far off, and count as no values. In our tests, crystals that were too anharmonic mostly came out at 0.4 to 0.9 times their measured conductivities, but CuI at 4 times. The force constants were fitted to the forces in 70 randomly displaced supercells, with Born charges found by perturbation theory with r²SCAN.", "By direction, the solution came to 1.15 W/(m K) in the plane of a and b, and 1.18 along c.", "The heat capacity is 2.20 MJ/(m³ K). In displacements as large as classical thermal motion's, the cubic forces are 16% of the harmonic ones. The strongest bonds set that figure, which says little of a loosely held atom. Over all the modes, most of which carry little heat, the phonons' widths are on average 13.5% of their frequencies. Four-phonon collisions make 24% of the scattering of those that carry the heat.", "Half of the heat is carried by phonons below 33 cm⁻¹, and nine tenths below 280, in a spectrum that reaches 652. Half is carried by free paths of over 8.0 nm, in modes that hold 0.44% of the heat capacity. Half is carried by phonons that are faster than 1.9 km/s, and half by those that live longer than 3.7 ps. These medians follow whichever modes still carry the heat, so more scattering can raise them.", "By frequency, in steps of 50 cm⁻¹ from zero, the shares of the heat are 65, 9, 7, 4, 3, 2, 1, 2 and 2%, with 4% above 450. By branch, counted from the lowest at each wavevector, the first 6 carry 20, 25, 21, 1, 1 and 1%, and the other 54 together 31%.", "These are the 8 modes with the largest shares of the heat on this mesh of 375 wavevectors, each with its number of equivalent wavevectors, its frequency, speed and lifetime, and their joint share: branch 3 at q = (0, 0, 1/5), ×2, 24 cm⁻¹, 3.6 km/s, 21 ps, 6.8%; branch 2 at q = (1/5, 0, 0), ×6, 17 cm⁻¹, 2.2 km/s, 12 ps, 4.8%; branch 1 at q = (1/5, 0, 0), ×6, 15 cm⁻¹, 1.9 km/s, 14 ps, 4.6%; branch 3 at q = (1/5, 0, 1/5), ×6, 36 cm⁻¹, 3.4 km/s, 5.6 ps, 4.5%; branch 3 at q = (1/5, 0, 0), ×6, 28 cm⁻¹, 3.5 km/s, 4.3 ps, 4.3%; branch 2 at q = (0, 1/5, 1/5), ×6, 21 cm⁻¹, 2.2 km/s, 13 ps, 4.2%; branch 3 at q = (0, 1/5, 1/5), ×6, 37 cm⁻¹, 3.5 km/s, 3.6 ps, 3.0%; branch 1 at q = (1/5, 0, 1/5), ×6, 18 cm⁻¹, 1.8 km/s, 12 ps, 2.8%. The modes nearest Γ also stand for the longer waves that the mesh misses, so their shares, and those of the lowest frequencies, depend on the mesh. The four-phonon rates are sampled at random, so the lifetime and share of a mode that is scattered mostly that way can be far off.", "It would be 16% higher without four-phonon scattering, the same with one isotope of each element, and the same by relaxation times. Tunnelling between modes gives 60% of it, or 0.70 W/(m K), which is left out of the shares of the heat above. Our own correction for the longest sound waves, which phono3py's mesh samples poorly, gives 7% of the conductivity. In grains of 100 nm, whose walls scatter every phonon, it is 1.10 W/(m K), or 95% as much. Of the heat in those grains, tunnelling aside, half is carried below 37 cm⁻¹ and nine tenths below 319, and the lowest three branches carry 60%. With the bulk crystal's tunnelling, the conductivity within such a grain is 1.11 W/(m K) along a, 1.11 along b and 1.07 along c. Tunnelling isn't calculated again for the mean values without four-phonon scattering, with one isotope of each element and in grains, but is held at 0.70 W/(m K).", "By the fitted force constants, the lowest optical mode at Γ is 51 cm⁻¹, with 86% of its kinetic energy on Bi; and the lowest mode of the waves that double the cell, at q = (0, 1/2, 1), is 29 cm⁻¹, moving the atoms mostly perpendicular to c, with 71% of its kinetic energy on Bi and 24% on O (14% on O2 and 10% on O1). Under 40 cm⁻¹ the fit can be off by tens of cm⁻¹, and can hide a weak instability.", "At 300 K its phonons are strongly damped. Heat then also shifts their frequencies, which is left out, and can change the value by a third or more.", "A separate calculation of its harmonic spectrum, by frozen waves, found no imaginary mode at its own wavevectors.", "The remaining notes are on the crystal's structure and ground state.", "Without spin–orbit coupling, a wide gap in r²SCAN of an oxide of Bi is typically within about 10% of the measured edge of absorption."]}, "run_times": {"this_property": ["Drawing of randomly displaced supercells: 2 s on 4 vCPUs (Intel Xeon).", "r²SCAN single point, 62 runs: from 11 s (100 atoms, 2 k-points) to 41 s (100 atoms, 2×2×2 k-mesh) on 16 vCPUs (AMD EPYC), summing to 21 min.", "r²SCAN single point, 12 runs (60 atoms, 4 k-points): 24 to 29 s each on 4 vCPUs (AMD EPYC), summing to 5.2 min.", "r²SCAN DFPT permittivity and Born charges with their ground state (20 atoms, 54 k-points, further k-points of its own for the field's response): 19 s on 16 vCPUs (AMD EPYC).", "phono3py and FourPhonon, phonon Boltzmann transport with three-phonon scattering and randomly sampled four-phonon processes, after a fit of force constants to given forces (20 atoms, 375 three-phonon q-points): 5.1 min on 16 vCPUs (AMD EPYC).", "Together these used 7.5 vCPU-hours."]}}